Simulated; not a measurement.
{"material": "amorphous Ga₂O₃", "defect": "P in place of O", "method": "These results are calculated by density functional theory, in the hybrid HSE06 unless a key names another functional. The film is modelled by 6 periodic cells, with no surface, which were chosen from 8 for a low energy and a wide gap. First the learned potential PET-MAD-S 1.6 quenched them from the melt at about 50 K/ps, with springs to keep hot anions from pairing. r²SCAN then aged each by keeping whichever of over 100 local disturbances lowered it, and r²SCAN+rVV10 relaxed it to zero stress. Plain r²SCAN then relaxed its atoms once more. Each site is a random O atom of a cell. The film only relaxes about the defect, and isn't melted or annealed with it, so an impurity that was there during growth may be bonded otherwise. Our plane-wave PAW DFT code relaxed each charge at fixed volume and spin, first in r²SCAN (500 eV) from distorted starts and from the neighbouring charges' structures, and then in HSE06 (450 eV) from the best of those, at the k-point (¼, ¼, ¼), with Γ too for the band edges. Spin–orbit coupling and zero-point motion are left out. Charged cells have Kumagai and Oba's correction, and vertical levels that of Gake et al., both in our own code, with the film's dielectric constants from perturbation theory in r²SCAN, at Γ in one to three of its cells.", "known_error": "In our tests, mostly on vacancies, H and main-group guests in oxides and nitrides, a site's thermodynamic level in HSE06 moved by 0.05 eV in VASP at the same structures (root mean square), by 0.2 in a cell four times as large, and by 0.2 with 60% more starts, which moved a mean of six sites by 0.1. Most hardly moved, and a few by 1 eV or more. Those starts moved HSE06's vertical levels by 0.4 eV, and formation energies in both HSE06 and r²SCAN by 0.2, apart from two sites in Si₃N₄. Where we compared them, HSE06's gaps of such cells lay from about 1.5 eV under measured ones (SiO₂ and AlN) to about 1 over (Nb₂O₅), so whether a level near an edge is in a real film's gap isn't settled.", "check_against_measurements": "In HSE06, eleven vertical levels in amorphous oxides were 0.9 eV from measured absorption, photoemission and detrapping energies (root mean square), which misses our bar of 0.6, though an absorption also has the attraction that these leave out. The error in a change was 1.2 eV, against 2.1 for predicting none. HSE06's thermodynamic levels in two silicate glasses failed against redox potentials in melts: under 80% of pairs were in order, and changes were worse than predicting none. A melt compensates each charge and these cells don't, and the errors follow the defect's charge, by about 1 eV for each unit.", "definitions": "A level is the Fermi level at which two relaxed charges are equal in energy, whatever barrier lies between them. A vertical level keeps the atoms of its first charge, and has no attraction between electron and hole. Each method's edges are its own highest filled and lowest empty levels of the same cell with nothing added. They can be tail states, and they and the film's own traps can lie on the miscoordinated atoms that a fast quench leaves. U is the level at which a charge gains an electron less that at which it loses one. It is given only at sites where every carrier is on or beside the defect, so its mean needn't be the difference of the mean levels. A carrier counts as spread if under about half of it lies in a sphere of 15 atoms' volume. So small a cell can't hold a shallow, hydrogen-like state. A state with no unpaired electron is spin-restricted. Each method has its own state of each charge, which is the lowest that it found, except that one with a spread carrier has to be 0.7 eV lower to count, and one with a carrier trapped elsewhere 0.5 eV. Charges that weren't tried can be lower, as the film itself can trap further carriers. A bond is any contact within 0.45 Å of the covalent radii's sum that no third atom bridges at over 80°. Formation energies have the Fermi level at the method's own valence edge, and exchange atoms with black P and O₂ molecules. They leave out what the glass itself gained, where undoing the defect shows a gain.", "charges_tried": ["+1", "0", "−1"], "sites": 6, "levels": [{"charges": "+1/0", "above_valence_edge_in_hse06_ev": {"mean": 3.35, "standard_deviation": 0.49, "sites": 6}, "below_conduction_edge_in_hse06_ev": {"mean": 0.4, "standard_deviation": 0.52, "sites": 6}, "above_valence_edge_by_site_in_hse06_ev": [2.94, 2.84, 3.36, 4.17, 3.6, 3.19], "above_valence_edge_in_r2scan_ev": {"mean": 2.35, "standard_deviation": 0.5, "sites": 6}, "notes_on_hse06": ["At 1 of the 6 sites it lies above the conduction edge, so charge 0 is at best metastable."]}, {"charges": "0/−1", "above_valence_edge_in_hse06_ev": {"mean": 2.38, "standard_deviation": 0.21, "sites": 6}, "below_conduction_edge_in_hse06_ev": {"mean": 1.37, "standard_deviation": 0.23, "sites": 6}, "above_valence_edge_by_site_in_hse06_ev": [2.35, 2.02, 2.32, 2.53, 2.46, 2.6], "above_valence_edge_in_r2scan_ev": {"mean": 1.59, "standard_deviation": 0.21, "sites": 6}}, {"charges": "+1/−1", "above_valence_edge_in_hse06_ev": {"mean": 2.87, "standard_deviation": 0.32, "sites": 6}, "below_conduction_edge_in_hse06_ev": {"mean": 0.88, "standard_deviation": 0.35, "sites": 6}, "above_valence_edge_by_site_in_hse06_ev": [2.65, 2.43, 2.84, 3.35, 3.03, 2.9], "above_valence_edge_in_r2scan_ev": {"mean": 1.97, "standard_deviation": 0.34, "sites": 6}}], "vertical_levels": [{"from_charge": "0", "to_charge": "+1", "above_valence_edge_in_hse06_ev": {"mean": 0.51, "standard_deviation": 0.52, "sites": 6}, "below_conduction_edge_in_hse06_ev": {"mean": 3.24, "standard_deviation": 0.54, "sites": 6}, "above_valence_edge_by_site_in_hse06_ev": [0.47, -0.4, 0.31, 1.01, 0.93, 0.75], "notes_on_hse06": ["At 1 of the 6 sites it lies within the valence band."]}, {"from_charge": "0", "to_charge": "−1", "above_valence_edge_in_hse06_ev": {"mean": 3.56, "standard_deviation": 0.34, "sites": 6}, "below_conduction_edge_in_hse06_ev": {"mean": 0.19, "standard_deviation": 0.37, "sites": 6}, "above_valence_edge_by_site_in_hse06_ev": [3.49, 2.98, 3.41, 3.87, 3.77, 3.86], "notes_on_hse06": ["At 3 of the 6 sites it lies within the conduction band."]}, {"from_charge": "−1", "to_charge": "0", "above_valence_edge_in_hse06_ev": {"mean": 1.17, "standard_deviation": 0.11, "sites": 6}, "below_conduction_edge_in_hse06_ev": {"mean": 2.58, "standard_deviation": 0.12, "sites": 6}, "above_valence_edge_by_site_in_hse06_ev": [1.1, 1.03, 1.26, 1.09, 1.33, 1.17]}], "u_by_charge_in_hse06_ev": {"0": {"mean": -0.97, "standard_deviation": 0.4, "sites": 6}}, "states_in_hse06": [{"charge": "+1", "sites_by_where_its_carriers_lie": {"on or beside the defect": 6}, "sites_where_it_is_the_lowest_of_the_charges_tried_somewhere_in_the_gap": 6, "sites_by_unpaired_electrons": {"0": 6}, "sites_with_a_new_bond_between_anions": {"O–P": 6}, "bonds_of_the_added_P": {"Ga": {"mean_number": 2.5, "mean_length_angstrom": 2.32}, "O": {"mean_number": 1.0, "mean_length_angstrom": 1.66}}, "formation_energy_in_r2scan_ev": {"mean": 3.11, "standard_deviation": 0.5, "sites": 6}}, {"charge": "0", "sites_by_where_its_carriers_lie": {"on or beside the defect": 6}, "sites_where_it_is_the_lowest_of_the_charges_tried_somewhere_in_the_gap": 0, "sites_by_unpaired_electrons": {"1": 6}, "sites_by_element_with_most_spin": {"P": 6}, "spin_on_the_added_P_where_the_state_has_unpaired_electrons": {"mean": 0.67, "standard_deviation": 0.11, "sites": 6}, "bonds_of_the_added_P": {"Ga": {"mean_number": 3.3, "mean_length_angstrom": 2.33}}, "formation_energy_in_r2scan_ev": {"mean": 5.45, "standard_deviation": 0.54, "sites": 6}}, {"charge": "−1", "sites_where_it_is_the_lowest_of_the_charges_tried_somewhere_in_the_gap": 6, "sites_by_unpaired_electrons": {"0": 6}, "bonds_of_the_added_P": {"Ga": {"mean_number": 3.5, "mean_length_angstrom": 2.27}}, "formation_energy_in_r2scan_ev": {"mean": 7.04, "standard_deviation": 0.65, "sites": 6}}], "film": {"cells": 6, "atoms_in_a_cell": {"Ga": 42, "O": 63}, "atoms_of_all_its_cells_by_number_of_bonds_in_r2scan": {"Ga": {"4": 111, "5": 120, "6": 21}, "O": {"2": 10, "3": 322, "4": 46}}, "density_in_r2scan_rvv10_g_per_cm3": 5.35, "static_dielectric_constant_in_r2scan": 11.3, "electronic_dielectric_constant_in_r2scan": 3.55, "gap_in_hse06_ev": 3.75, "gap_in_r2scan_ev": 2.55, "cells_found_to_trap_one_hole_stably_with_nothing_added_in_hse06": "6 of 6", "level_of_that_hole_above_valence_edge_in_hse06_ev": {"mean": 0.84, "standard_deviation": 0.19, "sites": 6}, "cells_found_to_trap_one_electron_stably_with_nothing_added_in_hse06": "0 of 6"}, "run_times": ["a batch of r²SCAN relaxations in our DFT code, 98 runs (105 atoms): 14 to 831 s each on 16 vCPUs (AMD EPYC, Intel Xeon).", "a batch of r²SCAN single points in our DFT code, 6 runs (105 atoms): 9 to 13 s each on 16 vCPUs (AMD EPYC).", "a batch of HSE06 relaxations in our DFT code, 31 runs (2 to 105 atoms): 22 to 323 s each on 16 vCPUs (AMD EPYC).", "a batch of HSE06 single points in our DFT code, 12 runs (105 atoms): 29 to 674 s each on 16 vCPUs (AMD EPYC)."]}